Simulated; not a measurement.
{"material": "amorphous Si₈₈H₁₂ at 2.281 g/cm³", "nominal_atomic_percent": {"H": 12.0, "Si": 88.0}, "how_its_cells_were_made": "Learned potentials (NEPs) cooled 6 melts of about 109 atoms (starting temperature 2000 to 2200 K) at 4.7 to 74 K/ps, at the stated density. Of several coolings of each, the amorphous one of lowest energy was annealed by the learned potential PET-MAD. The amorphous ones were 6 from NEP89. VASP, in r²SCAN+rVV10 without spin, then relaxed each glass's atoms at 0 K. Springs hindered gas molecules from forming while it was hot. The density is an input. So fast a quench leaves far more dangling bonds than a real film has, and the composition may really crystallise or unmix.", "cell": "Number 1 of 6. One cell's values scatter about the glass's.", "atoms_in_the_cell": {"H": 14, "Si": 98}, "structure": {"method": "A learned potential's quench, last relaxed in r²SCAN+rVV10 by our DFT code.", "cubic_cell_side_angstrom": 12.628, "positions_angstrom": {"H": [[5.84, 0.87, 2.23], [8.72, 9.78, 2.23], [6.1, 9.64, 7.27], [7.76, 0.48, 3.04], [7.9, 12.51, 9.88], [9.72, 11.69, 11.97], [7.0, 12.54, 12.24], [6.27, 2.24, 10.46], [1.34, 0.23, 6.91], [9.29, 0.65, 11.56], [8.97, 0.28, 1.31], [10.02, 1.4, 3.18], [9.14, 7.75, 0.57], [0.02, 9.99, 1.12]], "Si": [[9.25, 3.34, 10.18], [2.95, 10.37, 1.81], [8.27, 4.09, 4.17], [9.01, 9.96, 8.21], [4.71, 6.23, 2.9], [12.63, 7.92, 6.5], [2.36, 3.11, 1.53], [5.84, 2.37, 2.27], [3.36, 1.39, 9.4], [6.26, 8.72, 0.43], [3.91, 8.37, 8.12], [0.29, 8.57, 8.73], [5.77, 7.35, 9.34], [10.43, 1.46, 11.06], [5.53, 5.65, 6.25], [1.93, 10.51, 5.4], [6.18, 12.62, 7.42], [3.23, 9.34, 10.98], [1.41, 6.85, 0.59], [5.25, 5.14, 10.0], [10.6, 10.9, 6.76], [6.57, 5.67, 4.2], [4.5, 2.9, 4.15], [9.23, 5.24, 11.62], [0.08, 0.19, 3.3], [12.16, 3.94, 3.68], [10.32, 3.92, 8.19], [10.15, 10.28, 12.07], [1.88, 0.32, 12.14], [6.87, 3.26, 9.54], [7.38, 8.95, 6.86], [10.14, 9.77, 1.73], [10.71, 6.13, 0.67], [10.38, 4.96, 4.69], [3.58, 0.81, 4.58], [7.87, 7.34, 1.28], [12.29, 9.98, 5.4], [10.38, 0.37, 7.73], [12.44, 1.96, 4.93], [7.07, 6.75, 7.52], [12.36, 4.78, 9.03], [9.98, 7.17, 4.18], [8.24, 12.15, 8.46], [9.2, 5.98, 7.91], [5.57, 12.1, 12.36], [1.72, 4.82, 7.79], [2.85, 5.32, 9.75], [4.43, 2.98, 0.51], [5.09, 10.7, 10.53], [1.19, 1.56, 10.24], [6.65, 9.0, 10.75], [1.5, 10.82, 11.22], [11.37, 2.16, 0.46], [10.65, 6.71, 6.29], [11.85, 4.24, 1.34], [5.27, 5.02, 12.31], [7.7, 0.33, 4.51], [4.07, 1.19, 11.73], [0.75, 1.28, 1.32], [12.2, 7.44, 12.04], [2.79, 10.52, 7.67], [11.81, 6.91, 9.87], [8.28, 2.29, 5.64], [5.69, 10.25, 3.92], [2.33, 7.65, 9.59], [0.8, 7.37, 2.78], [7.75, 9.52, 4.63], [3.08, 4.51, 3.26], [1.84, 1.39, 6.1], [11.15, 7.75, 2.36], [1.72, 6.39, 6.09], [4.95, 3.43, 6.38], [1.14, 3.89, 10.69], [11.93, 0.38, 9.46], [7.84, 7.49, 3.59], [10.5, 2.27, 6.43], [9.52, 6.89, 10.02], [4.73, 7.02, 0.76], [6.68, 2.29, 7.38], [4.32, 12.0, 8.68], [12.38, 9.77, 12.29], [1.18, 5.48, 4.08], [8.96, 9.11, 10.39], [4.39, 8.24, 4.14], [5.55, 12.23, 5.18], [0.71, 10.89, 9.05], [9.56, 1.57, 1.76], [7.97, 3.31, 1.99], [1.22, 4.59, 0.25], [2.3, 8.99, 3.63], [2.22, 11.91, 3.51], [7.48, 5.12, 0.5], [3.88, 7.24, 6.14], [11.19, 11.0, 3.46], [5.3, 10.59, 1.58], [9.3, 11.25, 4.85], [2.99, 2.85, 7.53], [2.96, 8.47, 0.41]]}}, "density": {"method": "It's an input.", "g_per_cm3": 2.28}, "pressure": {"method": "The static pressure at that density, in r²SCAN+rVV10 by our DFT code.", "known_error": "It was within 1.5 GPa of VASP's in 19 films. It depends on the quench, and isn't a prediction of a deposited film's stress.", "gpa": 2.4}, "thermal_conductivity": {"method": "Calculated by the harmonic theory of Allen and Feldman, in r²SCAN+rVV10 without spin, by our plane-wave PAW DFT code. That relaxed the cell's atoms again at its volume, to 0.003 eV/Å, and found its force constants by perturbation theory, at 500 eV and the k-point (¼, ¼, ¼). They were interpolated to 4×4×4 wavevectors, with the long-ranged forces of the Born charges. A mode's diffusivity sums its couplings to the others by the heat flux, and we gave that sum's delta function a Gaussian's standard deviation of 1.1 meV, which is four spacings of the lower half of the modes. The modes have Bose–Einstein statistics, and the structure is frozen at every temperature. Anharmonicity, the long free paths of sound waves, any electrons' heat and a film's interfaces are left out.", "known_error": "It failed its check, and can read far too low. For 17 films of silicon nitride, silicon and carbon at room temperature, it gave a median 0.7 of the measured value, and 0.4 to 1.0 for eight in ten. It told them apart no better than one constant does. Hydrogenated silicon came out at a third of the measured value, and a bulk diamond-like carbon at under a tenth. Three carbon films read 0.8 to 1.5 at room temperature, and 0.4 to 0.9 at 100 K.", "cautions": ["Some of these results are doubtful; see the notes after them."], "at_300_k_w_per_m_k": 0.722, "along_x_y_and_z_at_300_k_w_per_m_k": [0.713, 0.722, 0.732], "by_temperature_w_per_m_k": {"100 K": 0.436, "150 K": 0.569, "200 K": 0.647, "250 K": 0.693, "300 K": 0.722, "400 K": 0.755, "500 K": 0.772, "600 K": 0.781}, "notes_on_the_results": {"cautions": ["In this cell, halving or doubling the Gaussian changes the value at 300 K by 10%.", "In this cell, halving or doubling the Gaussian changes the value at 100 K by 16%."]}}, "dielectric_response": {"method": "Perturbation theory in r²SCAN+rVV10 by our DFT code, on a shifted 2×2×2 mesh, with the ions' part from the harmonic modes at Γ. One soft mode can dominate that part in a cell.", "known_error": "These weren't checked against measurements, and defect levels in a quenched cell's gap can inflate them. In 16 cells the electronic constant was a median 7% above that of a method in VASP, and the static one 11%.", "electronic_dielectric_constant": 15.1, "static_dielectric_constant": 16.0, "mean_born_charges_e": {"H": -0.7, "Si": 0.1}}, "run_times": ["r²SCAN+rVV10 relaxation, perturbation theory with a field and Allen–Feldman sums in our DFT code (112 atoms): 1,849 s on 16 vCPUs (AMD EPYC)."]}